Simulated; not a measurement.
{"formula": "Na4FePtO6", "space_group": "C2", "property": "phonon spectrum", "method": {"name": "harmonic phonons by finite displacements in r²SCAN+U", "program": "The DFT code for the forces and phonopy 4.13 for the dynamical matrices, with our own scripts for the force constants, their interpolation and the sums", "known_error": "In our tests on crystals that r²SCAN makes magnetic metals, the highest optical frequency at Γ, without any longitudinal shift, was typically 4% from the measured one and at worst 19% (12 crystals), but it gave a stable ferromagnet (hcp Co) a large imaginary mode in two programs. Those tests had phonopy's usual interpolation, and not this one, which hasn't been tested against measurement. It's least sure for the softest sound waves, which it can make too stiff or too soft, and so for the displacements, above all in layers, chains or molecules."}, "notes": ["The force constants are from frozen waves at 6 distinct wavevectors, on a superlattice that is at least 10 Å across.", "The electrons are smeared by 0.15 eV, which weakens any anomaly that comes from the Fermi surface.", "The sums over the modes are given whether or not the crystal survives to each temperature, and leave out anharmonicity, thermal expansion, the electrons' part and the spins' part.", "The forces are those of its calculated ferrimagnetic order at 0 K.", "The k-points can move a metal's low modes far: in our tests a denser mesh raised one by half in one metal, and made a large imaginary one real in another.", "An instability that the Fermi surface causes between the calculated wavevectors could be missed, as could a weak one to a uniform strain.", "The Debye temperature is that of a Debye spectrum with the same mean frequency, and can lie far from the usual one, which rests on the sound waves.", "Wavevectors q are in the reciprocal axes of the conventional cell. After ≡ comes the shortest equivalent one.", "The values leave out spin–orbit coupling.", "The remaining notes are on the crystal's structure and ground state.", "r²SCAN+U can choose the wrong magnetic order, or give one to a crystal that really has none."], "caution": "Some of these results are doubtful; see the notes after them.", "structure": {"cell": {"a": 5.384, "b": 9.32, "c": 5.604, "beta": 109.09}, "sites": [["Na", "2a", 0, 0, 0], ["Na", "2a", 0, 0.3163, 0], ["Na", "2a", 0, 0.6588, 0], ["Na", "2b", 0, 0.1578, 0.5], ["Fe", "2b", 0, 0.4909, 0.5], ["Pt", "2b", 0, 0.8253, 0.5], ["O", "4c", 0.2034, 0.6597, 0.708], ["O", "4c", 0.2485, 0.4731, 0.2914], ["O", "4c", 0.2433, 0.8413, 0.2931]], "relaxed_in": "r²SCAN+U (U = 2.5 eV on Fe)", "starting_structure": "a guess, made by putting other elements into another crystal's structure, and relaxing or resizing it with learned potentials"}, "values": {"has_imaginary_modes": false, "highest_frequency_cm-1": 594, "optical_frequencies_at_gamma_cm-1": [130, 159, 161, 180, 196, 211, 220, 223, 232, 246, 257, 261, 275, 276, 300, 314, 316, 365, 374, 380, 394, 402, 412, 416, 433, 443, 451, 462, 465, 508, 511, 529, 570], "frequencies_at_zone_boundary_cm-1": {"q = (0, 0, 1/2)": [68, 70, 115, 121, 144, 181, 183, 196, 214, 215, 218, 238, 243, 245, 247, 267, 272, 275, 316, 325, 365, 378, 388, 397, 401, 413, 422, 435, 435, 441, 455, 466, 509, 511, 519, 594], "q = (1, 0, 0) ≡ (0, 1, 0)": [93, 105, 134, 140, 149, 153, 167, 173, 195, 202, 212, 223, 239, 244, 255, 264, 278, 287, 296, 311, 344, 370, 372, 378, 396, 418, 420, 430, 445, 459, 472, 481, 501, 524, 533, 564], "q = (1/2, 1/2, 0)": [98, 107, 133, 144, 147, 160, 171, 182, 191, 200, 208, 227, 231, 246, 253, 265, 274, 291, 304, 309, 338, 366, 373, 384, 402, 410, 414, 418, 443, 452, 482, 485, 505, 514, 533, 560], "q = (1/2, 1/2, 1/2)": [105, 113, 136, 138, 146, 166, 171, 184, 189, 192, 202, 205, 211, 248, 256, 268, 285, 298, 301, 315, 336, 366, 378, 380, 397, 413, 422, 432, 443, 459, 470, 496, 504, 526, 534, 548], "q = (1, 0, 1/2) ≡ (0, 1, 1/2)": [107, 118, 135, 149, 151, 153, 166, 188, 193, 198, 201, 212, 215, 246, 263, 268, 281, 291, 296, 323, 336, 372, 378, 390, 396, 412, 413, 421, 448, 453, 473, 502, 504, 527, 533, 538]}, "dispersion_cm-1": {"(ζ, 0, 0)": {"ζ = 0": [0, 0, 0, 130, 159, 161, 180, 196, 211, 220, 223, 232, 246, 257, 261, 275, 276, 300, 314, 316, 365, 374, 380, 394, 402, 412, 416, 433, 443, 451, 462, 465, 508, 511, 529, 570], "ζ = 1/2*": [97, 106, 134, 136, 156, 162, 170, 172, 184, 203, 221, 222, 239, 246, 250, 269, 275, 285, 306, 314, 334, 363, 376, 392, 401, 410, 412, 424, 442, 445, 477, 492, 500, 514, 533, 561], "ζ = 1": [93, 105, 134, 140, 149, 153, 167, 173, 195, 202, 212, 223, 239, 244, 255, 264, 278, 287, 296, 311, 344, 370, 372, 378, 396, 418, 420, 430, 445, 459, 472, 481, 501, 524, 533, 564]}, "(0, ζ, 0)": {"ζ = 0": [0, 0, 0, 130, 159, 161, 180, 196, 211, 220, 223, 232, 246, 257, 261, 275, 276, 300, 314, 316, 365, 374, 380, 394, 402, 412, 416, 433, 443, 451, 462, 465, 508, 511, 529, 570], "ζ = 1/2*": [55, 64, 104, 132, 156, 171, 172, 181, 200, 209, 222, 229, 241, 241, 256, 276, 277, 297, 306, 320, 348, 376, 377, 388, 391, 416, 417, 431, 445, 451, 470, 470, 515, 520, 520, 566], "ζ = 1": [93, 105, 134, 140, 149, 153, 167, 173, 195, 202, 212, 223, 239, 244, 255, 264, 278, 287, 296, 311, 344, 370, 372, 378, 396, 418, 420, 430, 445, 459, 472, 481, 501, 524, 533, 564]}, "(0, 0, ζ)": {"ζ = 0": [0, 0, 0, 130, 159, 161, 180, 196, 211, 220, 223, 232, 246, 257, 261, 275, 276, 300, 314, 316, 365, 374, 380, 394, 402, 412, 416, 433, 443, 451, 462, 465, 508, 511, 529, 570], "ζ = 1/4*": [46, 48, 79, 126, 153, 166, 183, 194, 211, 217, 229, 231, 244, 253, 257, 269, 274, 288, 316, 320, 363, 375, 385, 397, 402, 411, 421, 434, 439, 447, 457, 465, 509, 510, 524, 582], "ζ = 1/2": [68, 70, 115, 121, 144, 181, 183, 196, 214, 215, 218, 238, 243, 245, 247, 267, 272, 275, 316, 325, 365, 378, 388, 397, 401, 413, 422, 435, 435, 441, 455, 466, 509, 511, 519, 594]}}, "density_of_states": {"bin_width_cm-1": 40, "percent_of_modes": [0, 1, 5, 8, 11, 11, 10, 9, 4, 10, 10, 8, 7, 5, 1]}, "mean_frequency_cm-1": 312, "mean_frequency_by_element_cm-1": {"Na": 232, "Fe": 218, "Pt": 186, "O": 402}, "debye_temperature_of_the_mean_frequency_K": 599, "widest_gap_cm-1": 0, "zero_point_energy_meV_per_atom": 58.0, "vibrational_free_energy_meV_per_atom": {"50 K": 58, "100 K": 57, "200 K": 48, "298 K": 31, "600 K": -58, "1000 K": -234}, "vibrational_entropy_J_per_K_mol_atoms": {"50 K": 0.8, "100 K": 4.2, "200 K": 12.7, "298 K": 20.1, "600 K": 35.7, "1000 K": 48.0}, "isochoric_heat_capacity_J_per_K_mol_atoms": {"50 K": 2.3, "100 K": 8.0, "200 K": 16.5, "298 K": 20.3, "600 K": 23.6, "1000 K": 24.5}, "isochoric_specific_heat_at_298_K_J_per_g_K": 0.556, "mean_on_site_force_constant_N_per_m": {"Na": 81, "Fe": 182, "Pt": 613, "O": 163}, "rms_displacement_along_one_axis_at_298_K_Å": {"Na": 0.096, "Fe": 0.07, "Pt": 0.056, "O": 0.077}, "rms_displacement_along_one_axis_at_0_K_Å": {"Na": 0.06, "Fe": 0.04, "Pt": 0.026, "O": 0.055}, "rms_displacement_by_axis_at_298_K_Å": {"Na": {"a": 0.099, "b": 0.093, "c": 0.096}, "Fe": {"a": 0.069, "b": 0.068, "c": 0.074}, "Pt": {"a": 0.054, "b": 0.054, "c": 0.06}, "O": {"a": 0.077, "b": 0.077, "c": 0.078}}}, "ground_state": {"method": "r²SCAN+U", "program": "dft", "energy_above_hull_meV_per_atom": 16, "magnetic_order": "ferrimagnetic", "kind_of_order_is_decided_in_this_method": false}, "notes_on_the_results": {"notes": ["For the interpolation, each force constant is shared among its pair's periodic images, with weights that fall as the seventh power of their distance, and the shares are then adjusted to meet Born and Huang's conditions of rotational invariance and zero stress. That leaves the modes at the superlattice's own wavevectors as they were calculated.", "The zone's boundary is listed only where a wave doubles the cell. The softest mode there has 56% of its kinetic energy on Pt, 20% on O and 18% on Fe, and moves the atoms mostly along b.", "The spectrum has no gap wider than 6 cm⁻¹.", "It's calculated as a metal, without LO–TO splitting, so if the real crystal has a gap, the top of each band of modes may be too low.", "The dispersion's lines are in the reciprocal axes of the conventional cell, and run from Γ up to the wave that doubles the primitive cell. A point with * is interpolated, which is least sure for the lowest branches, and can make a real mode imaginary, or an imaginary one real.", "The remaining notes are on the crystal's structure and ground state.", "The magnetic order is undecided, since the lowest states are too close to rank with confidence.", "The ground state's Fermi level lies about 0.2 eV below a gap of about 2.0 eV, with 1 hole between them for every 12 atoms.", "The crystal comes out as a metal with its U, which suits insulators: a U favours moments, and an order of charges or orbitals that would open a gap can be missed."]}, "run_times": {"this_property": ["r²SCAN+U single point, 172 runs (spin-polarised): from 18 s (12 atoms, 504 k-points) to 3.7 min (24 atoms, 252 k-points) on 16 vCPUs, summing to 4.4 h.", "phonopy, phonon spectrum and thermal properties from given force constants (12 atoms): 2 s on 4 vCPUs (AMD EPYC).", "phonopy, phonon spectrum and thermal properties from given force constants (12 atoms): 4 s on 1 vCPU (Intel Xeon).", "phonopy, phonon density of states from given force constants (12 atoms): 2 s on 1 vCPU (Intel Xeon).", "phonopy, phonon dispersion from given force constants (12 atoms): 1 s on 1 vCPU (Intel Xeon).", "Together these used 71 vCPU-hours."]}}